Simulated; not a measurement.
{"formula": "LaMgNi8B2", "space_group": "P6/mmm", "property": "electric field gradients and quadrupole couplings", "method": {"name": "r²SCAN", "program": "our DFT code", "known_error": "In our tests on 74 crystals, 83 quadrupole couplings of various elements lay typically 10% from the measured ones, and within 25% four times in five, though small ones can be far off."}, "notes": ["The gradients are for atoms at rest. Vzz is the tensor's principal value of largest size. A coupling is the size of eQVzz/h, for the isotope's tabulated quadrupole moment Q (Stone, IAEA, INDC(NDS)-0833, 2021). A site's number counts its element's sites in the structure's order."], "caution": "Some of these results are doubtful; see the notes after them.", "values": {"sites": {"La": {"Vzz_1e21_V_per_m2": 1.32, "asymmetry": 0.0, "isotope": "139La", "quadrupole_coupling_size_MHz": 6.57, "highest_NQR_line_MHz": 1.41}, "Mg": {"Vzz_1e21_V_per_m2": 0.49, "asymmetry": 0.0, "isotope": "25Mg", "quadrupole_coupling_size_MHz": 2.34, "highest_NQR_line_MHz": 0.701}, "Ni1": {"Vzz_1e21_V_per_m2": -3.29, "asymmetry": 0.0, "isotope": "61Ni", "quadrupole_coupling_size_MHz": 12.9, "highest_NQR_line_MHz": 6.45}, "Ni2": {"Vzz_1e21_V_per_m2": -4.7, "asymmetry": 0.08, "isotope": "61Ni", "quadrupole_coupling_size_MHz": 18.4, "highest_NQR_line_MHz": 9.22}, "B": {"Vzz_1e21_V_per_m2": -0.71, "asymmetry": 0.0, "Vzz_axis": "along c", "isotope": "11B", "quadrupole_coupling_size_MHz": 0.698, "highest_NQR_line_MHz": 0.349}}}, "structure": {"cell": {"a": 4.951, "c": 6.821}, "sites": [["La", "1a", 0, 0, 0], ["Mg", "1b", 0, 0, 0.5], ["Ni", "2c", "1/3", "2/3", 0], ["Ni", "6i", 0.5, 0, 0.3003], ["B", "2d", "1/3", "2/3", 0.5]], "relaxed_in": "r²SCAN", "starting_structure": "a calculated one, made by putting other elements into a structure from the Materials Project or the Crystallography Open Database and relaxing it with the learned potential PET-OMat"}, "ground_state": {"method": "r²SCAN", "program": "our DFT code", "energy_above_hull_meV_per_atom": 0, "magnetic_order": "none"}, "notes_on_the_results": {"notes": ["By Löwdin's projections, B's p orbital along the axis of Vzz holds 1.04 electrons, and the two across it 0.95 each on average. These counts move charge from anions to cations, so they compare only between sites with like neighbours, and to about 0.03 electron. In our tests an imbalance of under 0.2 electron followed the gradient poorly.", "The gradient at Ni1 and Ni2 is less sure than the known error says. In our repeats of gradients over 0.3 × 10²¹ V/m² that passed our other checks, our DFT code's and VASP's sizes differed by over a quarter at 17 of 48 sites of Ni and 12 of 44 of Ir, against 4% of all others.", "At La, Mg, Ni1 and Ni2, a coarser mesh of k-points may change the gradient by up to a quarter, or by 0.04 × 10²¹ V/m² where it is small."]}, "run_times": {"this_property": ["Our DFT code, r²SCAN single point with electric field gradients (12 atoms, 1,690 k-points): 14 s on 16 vCPUs (AMD EPYC).", "Our DFT code, r²SCAN single point with electric field gradients (12 atoms, 800 k-points): 24 s on 4 vCPUs (AMD EPYC).", "Our DFT code, r²SCAN single point (12 atoms, 800 k-points): 30 s on 4 vCPUs (AMD EPYC).", "Together these used 7.3 vCPU-minutes."]}}